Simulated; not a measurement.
{"formula": "HfO2", "space_group": "P2_1/c", "property": "relaxed structure and ground state", "method": {"name": "B3LYP", "program": "dft", "in_general": "The crystal is relaxed with density functional theory in a plane-wave PAW code, using B3LYP, a hybrid functional that was fitted to molecules, with a fifth of exact exchange, with spin. DFT starts from a learned potential's guess (PET-MAD or PET-OMat) where that lies near the starting structure, and from the starting structure too where the guess goes far. A few collinear magnetic orders are tried wherever a moment survives, and the relaxation keeps the starting symmetry unless such an order lowers it. All this is at 0 K, for perfectly ordered crystals, without zero-point energy, spin–orbit coupling, a Hubbard U or long-range dispersion forces. Here r²SCAN relaxes each crystal first and searches its magnetic orders. B3LYP then relaxes it again on a coarser k-mesh, and its energy is corrected to the usual mesh by the change that r²SCAN shows between the two. In HSE06, where we tested it, that leaves an error of about 2 meV per atom in an insulator, and up to 20 in a metal. Where both functionals give a crystal no moments and a gap of over 0.15 eV, and r²SCAN shows that the coarser mesh displaces its structure, that is corrected in the same way."}, "structure": {"cell": {"a": 5.175, "b": 5.196, "c": 5.366, "beta": 99.54}, "sites": [["Hf", "4e", 0.2257, 0.041, 0.2918], ["O", "4e", 0.0489, 0.7437, 0.5251], ["O", "4e", 0.4349, 0.1772, 0.6461]], "relaxed_in": "B3LYP", "starting_structure": "a measured one from the Crystallography Open Database", "before_relaxation": {"space_group": "P2_1/c", "cell": {"a": 5.118, "b": 5.186, "c": 5.284, "beta": 99.35}, "sites": [["Hf", "4e", 0.2245, 0.0397, 0.292], ["O", "4e", 0.0513, 0.7419, 0.5199], ["O", "4e", 0.4258, 0.1684, 0.6533]]}}, "values": {"volume_Å3_per_atom": 11.86, "density_g_per_cm3": 9.83, "formation_energy_eV_per_atom": -3.807, "band_gap_eV": 6.02, "least_direct_gap_eV": 6.09, "magnetic_order": "none"}, "measured": ["Measured at an unlisted temperature: a = 5.118 Å, b = 5.186 Å, c = 5.284 Å and β = 99.35° (Journal of Solid State Chemistry 179, 512, 2006; COD 1528988). The relaxed volume is 2.8% larger. In the measured cell, the relaxed fractional coordinates put every atom within 0.08 Å of its measured place."], "notes_on_the_results": {"notes": ["Relaxed HfO₂: space group P2_1/c, 12 atoms in the primitive cell, 11.86 Å³ per atom, 9.83 g/cm³", "Neighbours: Hf has 7 O at 2.05 to 2.28 Å. O1 has 4 Hf at 2.15 to 2.28 Å. O2 has 3 Hf (1 at 2.05, 1 at 2.07 and 1 at 2.15 Å). The shortest Hf–Hf distance is 3.34 Å.", "Formation energy: −3.807 eV per atom, from hcp Hf (space group P6_3/mmc) and O₂ molecules.", "Magnetism: no moments.", "r²SCAN had relaxed the crystal to 11.54 Å³ per atom.", "Band gap (B3LYP): 6.02 eV, indirect, from Γ to the zone-boundary point k = (0.5, 0, 0). The least direct gap is 6.09 eV, at a point near k = (0.44, 0, 0.11). On this structure r²SCAN's gap is 4.61 eV, and its least direct gap is 4.67 eV. Here k is in the reciprocal axes of the conventional cell."]}, "run_times": {"this_calculation": ["r²SCAN single point, 4 runs (12 atoms): from 5 s (3×3×3 k-mesh) to 34 s (72 k-points, spin-polarised) on 4 vCPUs, summing to 82 s.", "r²SCAN relaxation (12 atoms, 72 k-points, 7 steps): 47 s on 4 vCPUs (AMD EPYC).", "B3LYP relaxation (12 atoms, 3×3×3 k-mesh, 8 steps): 7.1 min on 16 vCPUs (AMD EPYC).", "r²SCAN single point with band energies (12 atoms, 72 k-points, bands at 134 k-points): 7 s on 16 vCPUs (AMD EPYC).", "r²SCAN single point with band energies, 3 runs (12 atoms, 72 k-points): from 13 s (bands at 20 k-points) to 16 s (bands at 10 k-points) on 4 vCPUs (Intel Xeon), summing to 43 s.", "B3LYP single point with band energies (12 atoms, 40 k-points, bands at 3 k-points): 24 s on 16 vCPUs (AMD EPYC).", "Together these used 2.2 vCPU-hours."]}}